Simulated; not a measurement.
{"formula": "SrF4", "space_group": "C2/m", "property": "band gap", "method": {"name": "HSE06, without phonons or spin–orbit coupling, but for the values that name the coupling", "program": "dft", "known_error": "In our tests on 150 semiconductors to which it gave 1 to 4 eV, HSE06 missed the measured gap by 0.3 eV on average, and was up to about 1 eV too narrow in ionic ones."}, "notes": ["HSE06's band edges were sought on its k-mesh, at points where the ground state's bands lie at or near their edges, and where its own levels pointed to a narrower gap. So a place that symmetry doesn't fix is usually taken from those bands, and is only rough.", "Coordinates of k are in the reciprocal axes of the conventional cell."], "structure": {"cell": {"a": 7.038, "b": 4.04, "c": 5.412, "beta": 116.79}, "sites": [["Sr", "2a", 0, 0, 0], ["F", "4i", 0.2731, 0, 0.8331], ["F", "4i", 0.4336, 0, 0.5798]], "relaxed_in": "r²SCAN", "starting_structure": "a calculated one from the Open Quantum Materials Database"}, "values": {"band_gap_eV": 3.76, "gap_type": "indirect, but nearly direct", "valence_top_at": "zone-boundary point k = (0, 0, 0.5)", "conduction_bottom_at": "near k = (0.42, 0, −0.25)", "least_direct_gap_eV": 3.79, "least_direct_gap_at": "zone-boundary point k = (0, 0, 0.5)", "band_gap_with_spin_orbit_eV": 3.75}, "ground_state": {"method": "r²SCAN", "program": "dft", "energy_above_hull_meV_per_atom": 78, "band_gap_eV": 2.47, "magnetic_order": "none"}, "notes_on_the_results": {"notes": ["The gap with spin–orbit coupling is HSE06's, less the 0.01 eV that the coupling takes from the gap in r²SCAN on this structure.", "The remaining notes are on the crystal's structure and ground state.", "The crystal's relaxation began in space group P-1 with 10 atoms in the primitive cell, and ended within 0.03 Å of the higher symmetry of space group C2/m."]}, "run_times": {"this_property": ["HSE06 single point with band energies (5 atoms, 144 k-points, bands at 11 k-points): 11 s on 16 vCPUs (AMD EPYC).", "r²SCAN+SOC single point with band energies (5 atoms, 144 k-points, with a search for the band edges over many further k-points): 9 s on 16 vCPUs (AMD EPYC).", "Together these used 5.3 vCPU-minutes.", "Of these, the runs added for a study of the band edges with spin–orbit coupling (methods run: r²SCAN+SOC) used 2.4 vCPU-minutes.", "A calculation may also rest on runs that weren't added for it."]}}